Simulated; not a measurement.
{"formula": "NiPd9In2", "space_group": "P4/mmm", "property": "magnetic ground state among collinear orders", "method": {"name": "r²SCAN", "program": "dft", "known_error": "On metals of V to Ni other than oxides and halides in our tests, it told rightly whether a magnet has a net moment or is an antiferromagnet in 82 of 96, made strong magnets' net moments 14% too large on average, and gave moments to 13 of 22 that have no magnetic order. Its competing phases and elements may have used any of our builds. Put on one zero, their energies agreed within 0.13 meV per atom in nine of ten, but about one magnetic run in fifty ended in another state."}, "notes": ["The moments are spins alone, and a site's is that within a sphere whose radius is about 0.4 of its atom's shortest bond.", "Plain r²SCAN's moments in the antiferromagnetic metals that we tested were about right where the measured ones are large, but 1 to 2 μB too high where those are about 2 μB or less. Plain r²SCAN also gives moments, small or large, to many metals that have no magnetic order."], "caution": "Some of these results are doubtful; see the notes after them.", "values": {"magnetic_order": "antiferromagnetic", "kind_of_order_is_decided_in_this_method": true, "net_moment_μB_per_formula_unit": 0.0, "site_moments_μB": {"Ni": [1.04, -1.04]}, "list_of_orders": [{"order": "the ground state's order (spins opposed in all of the Ni–Ni pairs at 3.97 Å and all at 11.66 Å)", "energy_meV_per_magnetic_atom": -10.2}, {"order": "spins opposed in all of the Ni–Ni pairs at 3.97 Å and none at 11.66 Å", "energy_meV_per_magnetic_atom": -8.6}, {"order": "spins opposed in none of the Ni–Ni pairs at 3.97 Å and all at 11.66 Å", "energy_meV_per_magnetic_atom": -3.5}, {"order": "spins opposed in half of the Ni–Ni pairs at 3.97 Å and none at 11.66 Å", "energy_meV_per_magnetic_atom": -0.7}, {"order": "parallel spins", "energy_meV_per_magnetic_atom": 0}]}, "structure": {"cell": {"a": 3.969, "c": 11.664}, "sites": [["Ni", "1a", 0, 0, 0], ["Pd", "1c", 0.5, 0.5, 0], ["Pd", "2e", 0, 0.5, 0.5], ["Pd", "2h", 0.5, 0.5, 0.3267], ["Pd", "4i", 0, 0.5, 0.1555], ["In", "2g", 0, 0, 0.328]], "relaxed_in": "r²SCAN", "starting_structure": "a calculated one from the Alexandria database"}, "ground_state": {"method": "r²SCAN", "program": "dft", "energy_above_hull_meV_per_atom": 49}, "notes_on_the_results": {"notes": ["By their coarse meshes of k-points, the list's energies can be several meV off.", "Spins are opposed in all of the Ni–Ni pairs at 3.97 Å and in none at 5.61 Å. The spins form alternating (111) layers, 2.7 Å apart.", "This is the lowest state found from seven collinear starts. The list's distances and energies, per Ni, are from rougher runs with fewer k-points, on the structure relaxed from parallel spins. With the two compared states relaxed and with the full k-points, this state lies 10.2 meV per Ni below parallel spins. The list leaves out further states, from +0.9 up."]}}